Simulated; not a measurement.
{"formula": "La2Zn3Sn6", "space_group": "Cmcm", "property": "electric field gradients and quadrupole couplings", "method": {"name": "r²SCAN", "program": "dft", "known_error": "In our tests on 74 crystals, 83 quadrupole couplings of various elements lay typically 10% from the measured ones, and within 25% four times in five, though small ones can be far off."}, "notes": ["The gradients are for atoms at rest. Vzz is the tensor's principal value of largest size. A coupling is the size of eQVzz/h, for the isotope's tabulated quadrupole moment Q (Stone, IAEA, INDC(NDS)-0833, 2021). A site's number counts its element's sites in the structure's order.", "Spin–orbit coupling is left out, which can move the gradients at and beside Sn. In our tests it moved some heavy elements' by next to nothing, and Bi's in Bi₂Se₃ by over half."], "structure": {"cell": {"a": 6.47, "b": 26.336, "c": 6.477}, "sites": [["La", "4c", 0, 0.0988, 0.25], ["La", "4c", 0, 0.3999, 0.25], ["Zn", "4c", 0, 0.8487, 0.25], ["Zn", "8e", 0.2773, 0, 0], ["Sn", "4c", 0, 0.5673, 0.25], ["Sn", "4c", 0, 0.9486, 0.25], ["Sn", "16h", 0.2282, 0.3038, 0.5224]], "relaxed_in": "r²SCAN", "starting_structure": "a guess, made by putting other elements into another crystal's structure, and relaxing or resizing it with learned potentials"}, "values": {"sites": {"La1": {"Vzz_1e21_V_per_m2": -4.18, "asymmetry": 0.67, "Vzz_axis": "along a", "isotope": "139La", "quadrupole_coupling_size_MHz": 20.8, "highest_NQR_line_MHz": 4.25}, "La2": {"Vzz_1e21_V_per_m2": -2.8, "asymmetry": 0.06, "Vzz_axis": "along c", "isotope": "139La", "quadrupole_coupling_size_MHz": 14.0, "highest_NQR_line_MHz": 2.99}, "Zn1": {"Vzz_1e21_V_per_m2": -0.5, "asymmetry": 0.09, "isotope": "67Zn", "quadrupole_coupling_size_MHz": 1.48, "highest_NQR_line_MHz": 0.442}, "Zn2": {"Vzz_1e21_V_per_m2": -2.57, "asymmetry": 0.45, "isotope": "67Zn", "quadrupole_coupling_size_MHz": 7.58, "highest_NQR_line_MHz": 2.19}, "Sn1": {"Vzz_1e21_V_per_m2": 8.91, "asymmetry": 0.77}, "Sn2": {"Vzz_1e21_V_per_m2": -3.58, "asymmetry": 0.48}, "Sn3": {"Vzz_1e21_V_per_m2": -9.49, "asymmetry": 0.24}}}, "ground_state": {"method": "r²SCAN", "program": "dft", "energy_above_hull_meV_per_atom": 0, "magnetic_order": "none"}, "notes_on_the_results": {"notes": ["At Zn1, Zn2, Sn1, Sn2 and Sn3, a coarser mesh of k-points may change the gradient by up to a quarter, or by 0.04 × 10²¹ V/m² where it is small."]}, "run_times": {"this_property": ["r²SCAN single point with electric field gradients, 2 runs (22 atoms): 41 s (384 k-points) and 57 s (160 k-points) on 16 vCPUs."]}}